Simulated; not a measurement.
{"formula": "RbEuCr2O8", "space_group": "C2/m", "property": "refractive index and optical absorption", "method": {"name": "r²SCAN by independent particles, moved to HSE06's gap, without excitons, local fields, phonons or spin–orbit coupling", "program": "dft", "known_error": "We have no test on magnets, and in our tests on 54 other crystals with direct gaps over 1.2 eV, it missed the refractive index measured below the gap by 3% on average."}, "notes": ["Spin–orbit coupling, which is left out, splits a partly filled f shell, and may change the gap and this spectrum markedly.", "The onsets share the error of HSE06's gap. We have no test on trivalent europium, whose empty 4f level may set the gap, and in our tests on three chalcogenides of divalent europium, whose gaps start from 4f levels, HSE06 was 1 to 1.5 eV narrower than the measured gap.", "The remaining notes are on the crystal's structure and ground state.", "r²SCAN puts Eu's filled 4f levels too high, which narrows the gap of a compound of divalent Eu or closes it, and its volume can be 5% too small. It also binds trivalent Eu too weakly, by about 0.6 eV for each Eu atom beyond its usual error, in our test against measurement.", "Beside the open 4f shell of trivalent Ce, Eu or Yb, the gap in r²SCAN usually opens at the 4f levels, and was 4 to 8 times too narrow in our tests on five oxides.", "r²SCAN can choose the wrong magnetic order, or give one to a crystal that really has none."], "caution": "Some of these results are doubtful; see the notes after them.", "structure": {"cell": {"a": 9.041, "b": 5.851, "c": 8.387, "beta": 93.74}, "sites": [["Rb", "2a", 0, 0, 0], ["Eu", "2c", 0, 0, 0.5], ["Cr", "4i", 0.3811, 0, 0.7186], ["O", "4i", 0.2487, 0, 0.5747], ["O", "4i", 0.3146, 0, 0.8905], ["O", "8j", 0.0165, 0.2671, 0.2995]], "relaxed_in": "r²SCAN", "starting_structure": "a guess, made by putting other elements into another crystal's structure, and relaxing or resizing it with learned potentials"}, "values": {"refractive_index_at_long_wavelengths": 1.81, "electronic_permittivity": 3.29, "refractive_index_at_589_nm": 1.86, "refractive_index_at_589_nm_by_polarisation": {"nearly perpendicular to the bc plane": 1.85, "along b": 1.86, "at 5° from c": 1.87}, "birefringence_at_long_wavelengths": 0.027, "birefringence_at_589_nm": 0.02, "abbe_number": 22, "onset_of_direct_absorption_at_1_per_μm_eV": 3.39, "onset_above_band_gap_eV": 0.04, "onset_of_direct_absorption_at_10_per_μm_eV": 3.93, "direct_absorption_at_589_nm_per_μm": 0, "efficiency_of_an_ideal_solar_cell_0.5_μm_thick_by_direct_absorption_percent": 1.5}, "ground_state": {"method": "r²SCAN", "program": "dft", "energy_above_hull_meV_per_atom": 0, "magnetic_order": "ferromagnetic", "kind_of_order_is_decided_in_this_method": false}, "notes_on_the_results": {"notes": ["Every transition is moved up by 2.61 eV, which makes the least direct gap 3.37 eV, as in HSE06. That is also its band gap, to within 0.02 eV.", "The transition across r²SCAN's least direct gap, at Γ, is forbidden or nearly so: its Kane energy 2|p|²/m is under 0.01 eV. The first transition at that point whose mean Kane energy is 1 eV or more lies 2.68 eV higher.", "The polarisations' onsets lie close together: their spread, from where one reaches 1 per μm to where all do, is 0.04 eV.", "Up to 10 eV, the mean ε₂, smoothed by 0.1 eV, has 6 peaks, of which the lowest in energy and the most prominent are 0.42 at 3.5 eV, 5.0 at 6.3 eV, 4.0 at 7.8 eV and 4.9 at 9.8 eV.", "The shift exceeds the gap that it corrects, so the strength of the absorption near the edge is uncertain. Where that absorption is strong, the index is uncertain too, even at long wavelengths. In a magnet one shift for all transitions is crude, and those within an ion's own shell, which colour many such crystals, are missing. r²SCAN misplaces the f levels of Eu, so the transitions from or to them are unreliable.", "The remaining notes are on the crystal's structure and ground state.", "Its Eu has a moment of about 6 μB, which marks it as trivalent, or nearly so. The real trivalent ion has no moment in its ground state, since its orbital moment, which is left out here, cancels its spin. r²SCAN also puts its one empty majority-spin 4f level at or just above the Fermi level, which closes any real gap or makes it far too narrow.", "The magnetic order is undecided, since the lowest states are too close to rank with confidence."]}, "run_times": {"this_property": ["HSE06 single point with band energies (12 atoms, 36 k-points, bands at 3 k-points, spin-polarised): 56 s on 16 vCPUs (Intel Xeon).", "r²SCAN single point with independent-particle optics (12 atoms, 196 k-points, 120 bands, k·p interpolation between the k-points, spin-polarised): 62 s on 16 vCPUs (Intel Xeon).", "r²SCAN single point with independent-particle optics (12 atoms, 196 k-points, 1 k-point for the optics, 39 empty bands, spin-polarised): 68 s on 16 vCPUs (Intel Xeon).", "Together these used 50 vCPU-minutes."]}}